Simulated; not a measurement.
{"formula": "C4H18CaCl2O8", "space_group": "C2/c", "property": "band gap under pressure", "method": {"name": "r²SCAN+rVV10, from cells of slightly less and more volume with the shape and atoms relaxed, at 0 K", "program": "dft", "known_error": "In our tests of r²SCAN on nine mostly stiff crystals without moments, the gap's dE/d ln V was on average 1.0 eV from the measured one and its dE/dP 7 meV per GPa, though a soft crystal's error per GPa can be many times that."}, "notes": ["Its molecules, chains or layers are only weakly bound to one another, so the modulus, and any slope per GPa, is rough.", "The remaining notes are on the crystal's structure and ground state.", "The gap in r²SCAN+rVV10 is typically 20 to 30% too narrow, by our tests."], "structure": {"cell": {"a": 12.408, "b": 10.774, "c": 8.918, "beta": 93.53}, "sites": [["Ca", "4e", 0, 0.2337, 0.25], ["H", "8f", 0.0353, 0.4502, 0.6552], ["H", "8f", 0.0572, 0.2906, 0.9262], ["H", "8f", 0.09, 0.0979, 0.5428], ["H", "8f", 0.1095, 0.0207, 0.3982], ["H", "8f", 0.1613, 0.1473, 0.0395], ["H", "8f", 0.1809, 0.3483, 0.5408], ["H", "8f", 0.1885, 0.49, 0.9998], ["H", "8f", 0.2009, 0.3907, 0.2838], ["H", "8f", 0.2273, 0.1863, 0.1822], ["C", "8f", 0.0287, 0.4422, 0.533], ["C", "8f", 0.141, 0.4256, 0.4799], ["O", "8f", 0.0341, 0.3362, 0.0132], ["O", "8f", 0.0838, 0.0999, 0.4339], ["O", "8f", 0.1291, 0.3981, 0.3225], ["O", "8f", 0.1628, 0.1399, 0.1485], ["Cl", "8f", 0.1451, 0.1664, 0.79]], "relaxed_in": "r²SCAN+rVV10", "starting_structure": "a measured one from the Crystallography Open Database"}, "values": {"gap_slope_with_pressure_meV_per_GPa": 124, "gap_slope_with_log_volume_eV": -2.48, "least_direct_gap_slope_with_log_volume_eV": -2.76, "hydrostatic_bulk_modulus_GPa": 19.9}, "ground_state": {"method": "r²SCAN+rVV10", "program": "dft", "energy_above_hull_meV_per_atom": 95, "band_gap_eV": 5.77, "magnetic_order": "none"}, "notes_on_the_results": {"notes": ["With 2% less and more volume (steps of 0.02 in ln V), and the shape and atoms relaxed, the pressure changes by +0.42 and −0.37 GPa, which is a bulk modulus of 19.9 GPa. Each 1% of volume changes a by 0.42%, b by 0.29% and c by 0.24%, and the angles too.", "The r²SCAN+rVV10 gap changes by +51 meV when squeezed and by −49 meV when stretched, so dE/d ln V is −2.48 eV and dE/dP is 124.3 meV per GPa.", "The least direct gap changes by +56 meV when squeezed and by −54 meV when stretched, so its dE/d ln V is −2.76 eV and its dE/dP is 138.1 meV per GPa."]}, "run_times": {"this_property": ["r²SCAN+rVV10 relaxation in a fixed cell, 9 runs (66 atoms, 75 k-points): from 21 s (1 step) to 59 s (8 steps) on 16 vCPUs (AMD EPYC), summing to 6.4 min.", "r²SCAN+rVV10 single point with band energies, 3 runs (66 atoms, 18 k-points): from 11 s (bands at 15 k-points) to 19 s (bands at 36 k-points) on 16 vCPUs (AMD EPYC), summing to 49 s.", "Together these used 1.9 vCPU-hours."]}}